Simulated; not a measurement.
{"formula": "BaAl2O(BO3)2", "space_group": "R32", "property": "point defect", "of": {"defect": "interstitial O"}, "method": {"name": "r²SCAN supercell at one k-point, searched from several starting structures in PBEsol, relaxed in VASP, given its energies by single points in our DFT code, corrected for its size, and set against HSE06's band edges", "program": "VASP 6.6.1 for the supercells' structures, with our DFT code for their energies, our DFT code for the band edges and the permittivity, and pydefect 0.10.1 for the correction", "known_error": "This sort of defect wasn't checked systematically, but donors' levels deeper than 0.1 eV were 0.4 eV from measured ones on average, and anion vacancies' 0.6 eV; formation energies were 0.5 eV off for Schottky and Frenkel pairs, nearly all in halides, and a like calculation of neutral oxygen vacancies was 0.8 eV off. All those tests but the oxygen vacancies' had VASP's energies for the supercells, and not our DFT code's. The cells weren't relaxed again in our DFT code, which would usually change the energies only slightly. A capture's relaxation and emission peak are more sensitive to that."}, "notes": ["Charges from +2 to −2 were calculated, in a supercell of 48 atoms whose images lie 10.0 Å apart. There, at one mean-value k-point, away from Γ, VASP relaxed 16 defect structures with PBEsol, and then, with r²SCAN, the best at each charge that the defect held. A relaxation stops, often at its first step in the second functional, once it is predicted to gain under 4 meV more in the first or 8 meV in the second, and that gain is counted. One that runs out of steps may have up to 50 meV left. The size correction (after Kumagai and Oba) uses a static permittivity of 4.9 to 6.2 by axis.", "The remaining notes are on the crystal's structure and ground state.", "The gap in r²SCAN is typically 20 to 30% too narrow, by our tests."], "caution": "Some of these results are doubtful; see the notes after them.", "values": {"host_band_gap_eV": 6.39, "stable_charges": [1, 0, -1, -2], "transition_levels": [{"charges": "+1/0", "above_valence_band_eV": 0.91, "below_conduction_band_eV": 5.48}, {"charges": "0/-1", "above_valence_band_eV": 3.08, "below_conduction_band_eV": 3.31}, {"charges": "-1/-2", "above_valence_band_eV": 3.54, "below_conduction_band_eV": 2.85}], "formation_energy_with_fermi_level_at_valence_band_top_eV": {"+2": 1.93, "+1": 1.36, "0": 2.27, "-1": 5.34, "-2": 8.88}, "formation_energy_with_fermi_level_in_mid_gap_eV": 2.15, "growth_for_these_energies": {"favours_the_defect": "most", "chemical_potentials_from_elements_at_0_K_eV": {"O": -1.1}, "in_equilibrium_with": ["the phases into which the crystal would decompose, in its place", "O₂ gas at 1000 K and 1 bar"]}, "opposite_growth": {"chemical_potentials_from_elements_at_0_K_eV": {"O": -4.36}, "in_equilibrium_with": ["the phases into which the crystal would decompose, in its place", "solid Al₂O₃ from the Materials Project", "solid Ba₇Al₆₄O₁₀₃ from the Materials Project", "solid Ba₆Al₄(B₆O₁₃)(B₆O₁₄)(BO₃)₂", "solid B₆O from the Materials Project"], "adds_to_formation_energy_eV": 3.26}, "unpaired_electrons": {"+1": 1, "0": 0, "-1": 1, "-2": 0}, "capture_of_a_carrier": {"charge_before": 0, "captures": "electron", "zero_phonon_line_eV": 3.31, "relaxation_energy_eV": 3.57, "mean_phonon_energy_meV": null, "huang_rhys_factor": null, "classical_barrier_to_nonradiative_capture_eV": null, "emission_peak_if_radiative_eV": null, "emission_width_at_300_K_eV": null}}, "structure": {"cell": {"a": 5.022, "c": 24.519}, "sites": [["Ba", "3a", 0, 0, 0], ["Al", "6c", 0, 0, 0.4315], ["B", "6c", 0, 0, 0.2632], ["O", "3b", 0, 0, 0.5], ["O", "18f", 0.0269, 0.5748, 0.9328]], "relaxed_in": "r²SCAN", "starting_structure": "a calculated one from the Materials Project"}, "ground_state": {"method": "r²SCAN", "program": "our DFT code", "energy_above_hull_meV_per_atom": 18, "magnetic_order": "none"}, "notes_on_the_results": {"notes": ["Aligned by the mean electrostatic potential, HSE06's valence-band top lies 0.82 eV below r²SCAN's, and its conduction-band bottom 0.31 eV above r²SCAN's, whose gap is 5.26 eV with the supercell's settings. Unless it is said below, a deep level stays put while those edges move, so its depth changes by that edge's shift.", "The formation energies and levels are from single points in our DFT code with r²SCAN, at the same k-point, on the structures that VASP relaxed: the perfect cell's and the defect's at charges of +2, +1, 0, −1 and −2. The elements' energies are our DFT code's too, as the chemical potentials are. The structures, the spins, the orbitals that decide which states count and the relaxation that follows a capture are VASP's. So are r²SCAN's own gap and band edges above, and the energy by which the perfect crystal traps a carrier, which therefore compares only roughly with the energies here.", "At a charge of −2, it has 1 B at 1.42 Å and 1 Al at 1.82 Å, and one O atom has moved 0.8 Å away from it. At a charge of −1, with one unpaired electron and 95% of the atoms' spin on two O, it has 1 B at 1.47 Å and 1 Al at 1.84 Å, and one O atom has moved 0.7 Å away from it. At a charge of 0, it has 1 O at 1.57 Å and 2 Al at 1.82 to 1.90 Å, and one O atom has moved 0.8 Å away from it. At a charge of +1, with one unpaired electron and 74% of the atoms' spin on one O, it has 1 O at 1.38 Å.", "These energies put the crystal 18 meV per atom above its competing phases of other formulas, which is within the functional's error, so it is taken as level with them, which narrows the chemical potentials' range or fixes them. From its element at 0 K, whatever else that would form, it costs 1.10 eV less.", "At a charge of 0 the defect can capture an electron from the conduction-band bottom, which frees 3.31 eV. The atoms then rearrange, by 17.0 amu^½ Å in mass-weighted distance, and give 3.57 eV to phonons, which is more than that, so it gives off no light. Of that relaxation, 0.51 eV is the correction for the cell's size, mostly for the ions' polarisation beyond it. The motion and its forces are only those within the cell. An atom moves by 1.5 Å or more, so that distance is too long if a like site lies nearer. By the forces that set off that motion, the phonons' mean energy is 77 meV, and so the Huang–Rhys factor is 46. The two states' parabolas cross 0.00 eV up, which is the classical barrier to capture without light. Any error in HSE06's gap passes into these energies. One pair of parabolas doesn't describe so long a move, so the phonons' energy, the Huang–Rhys factor and the barrier can't be trusted. The electron is taken from its band's edge, though by this method it first traps itself in this crystal, by perhaps 0.16 eV, which would lower the zero-phonon line by as much. In our tests in GaN, this method's emission peaks were 0.15 to 0.9 eV too low.", "O₂ is taken as no richer than at 1000 K and 1 bar, and all else is at 0 K. With the Fermi level less than 1.95 eV below the conduction-band bottom its energy is below zero, so it would form until it had pushed the Fermi level back.", "By this method, the last hole at a charge of +1 is bound hardly more deeply, if at all, than one that traps itself in the perfect crystal, which gains 1.17 eV with its self-interaction avoided. So it may belong or pass to the host, and that charge may not be stable. Each charge's spin was chosen at a k-point that splits degenerate levels, and in PBEsol unless another came close there, so a higher one may be the true one. Only its likeliest places were calculated, so a lower one may have been missed. Only the nearest neighbours are listed, so longer bonds may be left out. HSE06 often makes so wide a gap too narrow, by a few tenths of an eV or, in the widest, by over 2 eV, so levels may lie further from one edge or both than is given, and one just inside the true gap may be missed. The edges' error also passes into the formation energies of charged states, and of those with a shallow or localised carrier."]}, "run_times": {"this_property": ["Our DFT code, r²SCAN single point, 7 runs: from 7 s (12 atoms, 64 k-points) to 37 s (48 atoms, 1 k-point) on 4 vCPUs, summing to 1.7 min.", "Our DFT code, HSE06 single point with band energies (12 atoms, 32 k-points, bands at 1 k-point): 22 s on 16 vCPUs (AMD EPYC).", "Our DFT code, r²SCAN single point with band energies (12 atoms, 108 k-points, bands at 4 k-points): 10 s on 4 vCPUs (AMD EPYC).", "Our DFT code, r²SCAN DFPT Γ-point phonons, permittivity and Born charges with their ground state (12 atoms, 64 k-points, further k-points of its own for the field's response): 19 s on 16 vCPUs (AMD EPYC).", "pydefect, finite-size charge corrections, 17 runs: 2 to 5 s each on 4 vCPUs, summing to 48 s.", "Its runs, timed or not, include those on the perfect crystal, and any on an element, but not those behind its hull of competing phases."]}}